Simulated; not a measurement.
{"formula": "La3MgAlS7", "space_group": "P6_3", "property": "point defect", "of": {"defect": "Zr on La's site"}, "method": {"name": "r²SCAN supercell at one k-point, searched from several starting structures in PBEsol, corrected for its size, and set against HSE06's band edges", "program": "VASP 6.6.1, with our DFT code for the band edges and the permittivity, and pydefect 0.10.1 for the correction"}, "notes": ["Charges from +1 to −1 were calculated, in a supercell of 48 atoms whose images lie 10.3 Å apart. There, at one mean-value k-point, away from Γ, VASP relaxed eleven defect structures with PBEsol, and then, with r²SCAN, the best at each charge that the defect held. A relaxation stops, often at its first step in the second functional, once it is predicted to gain under 4 meV more in the first or 8 meV in the second, and that gain is counted. One that runs out of steps may have up to 50 meV left. The size correction (after Kumagai and Oba) uses a static permittivity of 15.4 to 20.0 by axis.", "Each charge's spin was chosen at a k-point that splits degenerate levels, and in PBEsol unless another came close there, so a higher one may be the true one. Only the nearest neighbours are listed, so longer bonds may be left out. HSE06 often makes so wide a gap too narrow, by a few tenths of an eV or, in the widest, by over 2 eV, so levels may lie further from one edge or both than is given, and one just inside the true gap may be missed. The edges' error also passes into the formation energies of charged states, and of those with a shallow or localised carrier.", "The remaining notes are on the crystal's structure and ground state.", "The gap in r²SCAN is typically 20 to 30% too narrow, by our tests."], "caution": "Some of these results are doubtful; see the notes after them.", "structure": {"cell": {"a": 10.251, "c": 6.116}, "sites": [["La", "6c", 0.1396, 0.376, 0], ["Mg", "2a", 0, 0, 0.2909], ["Al", "2b", "1/3", "2/3", 0.4201], ["S", "2b", "1/3", "2/3", 0.7834], ["S", "6c", 0.0886, 0.234, 0.5473], ["S", "6c", 0.1031, 0.5833, 0.2743]], "relaxed_in": "r²SCAN", "starting_structure": "a calculated one from the Materials Project"}, "values": {"host_band_gap_eV": 3.37, "stable_charges": [1, 0, -1], "transition_levels": [{"charges": "+1/0", "above_valence_band_eV": 2.26, "below_conduction_band_eV": 1.11}, {"charges": "0/-1", "above_valence_band_eV": 3.0, "below_conduction_band_eV": 0.37}], "formation_energy_with_fermi_level_at_valence_band_top_eV": {"+1": -0.77, "0": 1.49, "-1": 4.49}, "formation_energy_with_fermi_level_in_mid_gap_eV": 0.92, "growth_for_these_energies": {"favours_the_defect": "most", "chemical_potentials_from_elements_at_0_K_eV": {"Zr": -2.11, "La": -3.88}, "in_equilibrium_with": ["solid MgS from the Materials Project", "solid Zr₂S₃ (structure by analogy)", "solid MgAl₂S₄ from the Materials Project"]}, "unpaired_electrons": {"+1": 0, "0": 1, "-1": 2}, "capture_of_a_carrier": {"charge_before": 0, "captures": "hole", "zero_phonon_line_eV": 2.26, "relaxation_energy_eV": 0.44, "mean_phonon_energy_meV": 33, "huang_rhys_factor": 13.2, "classical_barrier_to_nonradiative_capture_eV": 1.9, "emission_peak_if_radiative_eV": 1.82, "emission_width_at_300_K_eV": 0.38}}, "ground_state": {"method": "r²SCAN", "program": "our DFT code", "energy_above_hull_meV_per_atom": 0, "magnetic_order": "none"}, "notes_on_the_results": {"notes": ["Aligned by the mean electrostatic potential, HSE06's valence-band top lies 0.37 eV below r²SCAN's, and its conduction-band bottom 0.20 eV above r²SCAN's, whose gap is 2.80 eV with the supercell's settings. Unless it is said below, a deep level stays put while those edges move, so its depth changes by that edge's shift.", "At a charge of +1, it has 7 S at 2.66 to 2.85 Å, where La had 7 S at 2.87 to 3.05 Å. At a charge of 0, with one unpaired electron and 89% of the atoms' spin on one Zr, it has 7 S at 2.76 to 2.88 Å, where La had 7 S at 2.87 to 3.05 Å. At a charge of −1, with two unpaired electrons and 83% of the atoms' spin on one Zr, it has 7 S at 2.78 to 3.00 Å, where La had 7 S at 2.87 to 3.05 Å.", "At a charge of 0 the defect can capture a hole from the valence-band top, which frees 2.26 eV. The atoms then move, by 2.1 amu^½ Å in mass-weighted distance, and give 0.44 eV to phonons, so the emission peaks at 1.82 eV. Of that relaxation, 0.19 eV is the correction for the cell's size, mostly for the ions' polarisation beyond it. The motion and its forces are only those within the cell. By the forces that set off that motion, the phonons' mean energy is 33 meV, and so the Huang–Rhys factor is 13. That makes the band 0.28 eV wide at half its height in the cold, and 0.38 eV at 300 K. The two states' parabolas cross 1.9 eV up, which is the classical barrier to capture without light. Any error in HSE06's gap passes into these energies. Stiff modes rule the phonons' mean energy, so the Huang–Rhys factor is a lower bound. This isn't the light of a transition within Zr's own d or f shells, which wasn't calculated. In our tests in GaN, this method's emission peaks were 0.15 to 0.9 eV too low.", "Where Zr has a partly filled d or f shell, its levels are less sure, since r²SCAN misplaces such a shell. Much of the conduction-band bottom lies on La, whose 4f levels r²SCAN misplaces, so the defect's levels are less sure than usual.", "With the Fermi level less than 0.77 eV above the valence-band top its energy is below zero, so it would form until it had pushed the Fermi level back."], "on_the_method": {"known_error": "Twenty donors' levels were 0.15 eV from measured ones on average, but the seven deeper than 0.1 eV were 0.4 off and the worst 1.4; formation energies were 0.5 eV off for Schottky and Frenkel pairs, nearly all in halides, and a like calculation of neutral oxygen vacancies was 0.8 eV off."}}, "run_times": {"this_property": ["Our DFT code, r²SCAN single point (24 atoms, 36 k-points): 25 s on 4 vCPUs (Intel Xeon).", "Our DFT code, HSE06 single point with band energies (24 atoms, 36 k-points, bands at 1 k-point): 2.5 min on 32 vCPUs (Intel Xeon).", "Our DFT code, r²SCAN single point with band energies (24 atoms, 45 k-points, bands at 4 k-points): 27 s on 4 vCPUs (Intel Xeon).", "Our DFT code, r²SCAN DFPT Γ-point phonons, permittivity and Born charges with their ground state (24 atoms, 36 k-points, further k-points of its own for the field's response): 2.2 min on 16 vCPUs (AMD EPYC).", "pydefect, finite-size charge corrections, 13 runs: 1 to 3 s each on 4 vCPUs (AMD EPYC), summing to 28 s.", "Its runs, timed or not, include those on the perfect crystal, and any on an element, but not those behind its hull of competing phases."]}}